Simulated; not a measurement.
{"formula": "CrNiRh6", "space_group": "P4/mmm", "property": "Bader charges", "method": {"name": "r²SCAN, with Bader's analysis of the density", "program": "our DFT code", "known_error": "In our tests on over 100 crystals, our DFT code's and VASP's mean charges of an element differed by 0.01 e in the median, and by about 0.3 e at most, in perchlorates, where our DFT code's match a calculation with all the electrons."}, "notes": ["Sites are numbered by element in the order of the structure's list, and are given only where an element's atoms differ by 0.05 e or more.", "A Bader charge is not an oxidation state: in a salt it's usually smaller, and in an alloy it also counts how the atoms share the space.", "Our own script averages the atoms' charges, and gives any maximum of the density on a bond between two like atoms of a non-metal or metalloid to those atoms.", "Electrons between the atoms, as in an electride, count as an atom's unless the density has a maximum there.", "The remaining notes are on the crystal's structure and ground state.", "r²SCAN puts the magnetic metals Cr, Fe and Co too low in energy beside many of their compounds, so one that has been made can seem unstable, most of all where that element is among its competing phases.", "r²SCAN can give a metal moments that are too large, or that the real one lacks, and can choose the wrong order."], "structure": {"cell": {"a": 3.762, "c": 7.529}, "sites": [["Cr", "1a", 0, 0, 0], ["Ni", "1b", 0, 0, 0.5], ["Rh", "1c", 0.5, 0.5, 0], ["Rh", "1d", 0.5, 0.5, 0.5], ["Rh", "4i", 0, 0.5, 0.2511]], "relaxed_in": "r²SCAN", "starting_structure": "a calculated one from the Alexandria database"}, "values": {"mean_charges_e": {"Cr": 1.04, "Ni": 0.26, "Rh": -0.22}, "charges_of_unlike_sites_e": {"Rh1": -0.31, "Rh2": -0.12, "Rh3": -0.22}, "mean_basin_volumes_Å3": {"Cr": 9.4, "Ni": 10.4, "Rh": 14.4}}, "ground_state": {"method": "r²SCAN", "program": "our DFT code", "energy_above_hull_meV_per_atom": 9, "magnetic_order": "ferrimagnetic"}, "run_times": {"this_property": ["Our DFT code, r²SCAN single point with Bader charges (8 atoms, 800 k-points, spin-polarised): 81 s on 4 vCPUs (AMD EPYC)."]}}